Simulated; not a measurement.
{"title": "Mg(C₅H₅)₂(g) → MgC₅H₅* + C₅H₅*, at two bonded surface atoms (bare Ga and bare As) on GaAs(110)", "sort": "dissociative adsorption", "process": "epitaxy on GaAs from the vapour, or its doping, pretreatment or contamination", "equation": "Mg(C₅H₅)₂(g) → MgC₅H₅* + C₅H₅*", "surface": "GaAs(110): unreconstructed, and the face of cleavage rather than the usual one of growth. It is clean. The site is two bonded surface atoms (Ga and As), which are bare. In the equation, * marks a group on the surface.", "molecules": ["magnesocene"], "series": [{"series": "dissociative adsorption, as the reaction changes (crystal: GaAs; face: (110); cover of the other sites: none; at two bonded surface atoms (bare Ga and bare As))", "what_changes": "the reaction", "here": "Mg(C₅H₅)₂(g) → MgC₅H₅* + C₅H₅*"}, {"series": "dissociative adsorption, as the crystal changes (reaction: Mg(C₅H₅)₂(g) → MgC₅H₅* + C₅H₅*; face: (110); cover of the other sites: none; site: two bonded surface atoms)", "what_changes": "the crystal", "here": "GaAs, at two bonded surface atoms (bare Ga and bare As)"}, {"series": "dissociative adsorption, as the site changes (reaction: Mg(C₅H₅)₂(g) → MgC₅H₅* + C₅H₅*; crystal: GaAs; face: (110); cover of the other sites: none)", "what_changes": "the site", "here": "at two bonded surface atoms (bare Ga and bare As)"}], "method": {"slab": "The slab has 5 atomic layers, and was built at the bulk's r²SCAN+rVV10 lattice constants. Its lowest layer is held, as is the underside's ending of H. The top's reconstruction and cover were chosen, and weren't tested against others. For this record DFT relaxed all but the 24 held atoms of the slab's 72 (Ga₃₀As₃₀H₁₂), in a periodic cell of 11.98 by 11.30 Å at 90° (1.35 nm²) that is 27.5 Å high.", "dft": "Plane-wave PAW DFT in our DFT code, with a cutoff of 510 eV (around which the plane waves fade out), a 2×2 mesh of k-points shifted from Γ by 0.5 and 0.5 of a step, Gaussian smearing of 0.02 eV and a dipole correction. Each gas is one molecule in a box, at the same cutoff. Structures were converged on r²SCAN+rVV10's own forces, to 0.03 eV/Å unless a doubt says otherwise, by our optimiser, in which a learned potential only chooses the next point. Each energy is then a single point with a search for lower electronic states, magnetic ones included. The values in HSE06-D3(BJ), rev-vdW-DF2, RPBE and ωB97M-V are such single points on r²SCAN+rVV10's structures, and not those methods' own minima or saddles. RPBE has no dispersion term, so can put a state that dispersion binds, as it does a large adsorbed molecule, far too high.", "search": "Paths were searched with the potential PET-MAD (PET-MAD-S 1.6, learned from r²SCAN without spin), with D3(BJ) added. From 2 choices of reacting atoms it relaxed 112 poses with the bonds half made, tried to climb from 16 of them to saddles, and drove the bonds from 26 other starts, and found 6 paths, repeats included. The choices were of these sorts: MgC₅H₅ goes to the Ga atom and C₅H₅ to the As atom; MgC₅H₅ goes to the As atom and C₅H₅ to the Ga atom. One of the lowest paths was then tried in DFT. Each saddle has a negative curvature in DFT, and was followed down on both sides. A lower path, or another reaction altogether, may exist. Any barrier between the gas and the path's start wasn't searched for in DFT.", "zero_point_terms": "They are harmonic, from the vibrations of 17 atoms at and around the reacting bonds, with all the others held. Each is for r²SCAN+rVV10's own states, and needn't suit a method whose value is between others. None is given for a value whose free molecule isn't wholly among those atoms. ", "warnings": "The optimiser's points go through the program's interface for dynamics, which can warn of a trajectory's energy whenever the search jumps to an unrelated structure. A real change of electronic state at a given structure shows against its single point, and is then listed as a doubt."}, "known_errors": ["This sort of step missed our check against measurements. Against 3 measured activation energies of hydrides' and HCl's sticking on Si(001) and Ge(001), with zero-point terms added and the lowest of our mechanisms for each, r²SCAN+rVV10 was off by 0.33 eV on average (98% of their mean size), and too low in each. On the same structures the error was 0.26 eV (77%) in HSE06-D3(BJ), 0.21 eV (62%) in rev-vdW-DF2, 0.19 eV (57%) in RPBE. An apparent activation energy of sticking is only a rough measure of the saddle's energy from the gas.", "In 94 random steps of this kind, a second search with two to four times the tries found a path more than 0.1 eV lower, or one with no barrier, in 6, where barriers averaged 1.0 eV. Six slower ones hadn't ended, and neither search can find a mechanism that wasn't among its routes.", "On our structures, mostly of non-metals, VASP's single points repeated 133 of r²SCAN+rVV10's barriers to 0.008 eV on average (1% of their mean size), and 159 reaction energies to 0.012 eV (1%). A finer k-mesh moved such values by under 0.01 eV on average (under 1%), and by 0.17 eV at most.", "Energies are electronic ones, extrapolated to no smearing, with no zero-point, thermal or entropy terms and no spin–orbit coupling. They hold for this slab and coverage, and the slab's size wasn't varied for this case."], "doubts": ["Some of these results are doubtful; see the notes after them."], "reacting_bonds": {"site_and_mechanism": "MgC₅H₅ goes to the As atom and C₅H₅ to the Ga atom", "bonds_to_form": ["Mg73–As2", "C74–Ga5"], "bonds_to_break": ["Mg73–C74", "Mg73–C75", "Mg73–C76", "Mg73–C77", "Mg73–C78"]}, "outcome": "Two saddles were found on the path.", "values": [{"quantity": "barrier, for a part of the step", "definition": "The energy of saddle 1 less that of the path's start. It's the path's largest rise from a minimum to a later saddle.", "eV": {"r²SCAN+rVV10": 0.62, "HSE06-D3(BJ)": 0.53, "rev-vdW-DF2": 0.59, "RPBE": 0.74, "ωB97M-V": 0.64}, "agreement": "The slab's 4 methods with dispersion span 0.11 eV, or 18% of r²SCAN+rVV10's value.", "zero_point_term_to_add_eV": {"r²SCAN+rVV10": -0.02}}, {"quantity": "saddle's energy from the gas, for a part of the step", "definition": "The energy of saddle 1 less that of the reactants apart. It's negative where the saddle lies below the gas's level.", "eV": {"r²SCAN+rVV10": -0.19, "HSE06-D3(BJ)": -0.44, "rev-vdW-DF2": -0.07, "RPBE": 1.05, "ωB97M-V": -0.25}, "agreement": "The slab's 4 methods with dispersion agree on the sign, and span 0.37 eV, or 195% of r²SCAN+rVV10's value. RPBE, without dispersion, has the opposite sign to r²SCAN+rVV10."}, {"quantity": "reverse barrier, for a part of the step", "definition": "The energy of saddle 1 less that of the path's end. It's the largest such rise on the way back from the path's end.", "eV": {"r²SCAN+rVV10": 0.5, "HSE06-D3(BJ)": 0.66, "rev-vdW-DF2": 0.48, "RPBE": 0.45, "ωB97M-V": 0.52}, "agreement": "The slab's 4 methods with dispersion span 0.18 eV, or 36% of r²SCAN+rVV10's value.", "zero_point_term_to_add_eV": {"r²SCAN+rVV10": 0.0}}, {"quantity": "largest rise", "definition": "Each method's own largest rise from one state to a later one, between the reactants and the products, among the states that it calculated. In r²SCAN+rVV10 it's from the path's start to saddle 1.", "eV": {"r²SCAN+rVV10": 0.62, "HSE06-D3(BJ)": 0.53, "rev-vdW-DF2": 0.59, "RPBE": 1.05, "ωB97M-V": 0.64}, "agreement": "The slab's 4 methods with dispersion span 0.11 eV, or 18% of r²SCAN+rVV10's value.", "zero_point_term_to_add_eV": {"r²SCAN+rVV10": -0.02}}, {"quantity": "adsorption energy", "definition": "The energy of the path's start less that of the reactants apart. It's negative where the gas binds, before it reacts. Only places near the reacting sites were searched.", "eV": {"r²SCAN+rVV10": -0.81, "HSE06-D3(BJ)": -0.98, "rev-vdW-DF2": -0.66, "RPBE": 0.31, "ωB97M-V": -0.88}, "agreement": "The slab's 4 methods with dispersion agree on the sign, and span 0.32 eV, or 40% of r²SCAN+rVV10's value. RPBE, without dispersion, has the opposite sign to r²SCAN+rVV10."}, {"quantity": "reaction energy", "definition": "The energy of the path's end less that of the reactants apart. It's negative where the step releases energy. The product is the minimum in which this path ends, and may not be the lowest.", "eV": {"r²SCAN+rVV10": -0.69, "HSE06-D3(BJ)": -1.1, "rev-vdW-DF2": -0.55, "RPBE": 0.6, "ωB97M-V": -0.77}, "agreement": "The slab's 4 methods with dispersion agree on the sign, and span 0.55 eV, or 80% of r²SCAN+rVV10's value. RPBE, without dispersion, has the opposite sign to r²SCAN+rVV10."}], "notes": ["Where two minima follow each other on the path, the saddle between them wasn't located. They can differ in conformation or in bonding.", "No rate is given, since the barrier or the vibrations that were calculated don't support one."], "states": {"about": "All of these are r²SCAN+rVV10's, unless a key names another method. An atom's number is its place in the cell, and a bonded neighbour is any atom within about 1.3 times the sum of the covalent radii, which at a saddle can be a mere contact. Energies count from the surface before the step, with any arriving gas far away. An imaginary wavenumber is from DFT's curvature along a direction that the optimiser's model gave, so its size is a lower limit. A slab's gap and edges are those of the whole thin slab at its k-points, surface states and underside included, so they aren't the material's own. Those points omit Γ, so they can overstate even the slab's gap, and serve only to compare states. Where a molecule has no bound empty level, its LUMO is a state of its box. The dipole is the whole cell's, and is positive where its positive end is on top.", "in_order": [{"state": "the surface before the step", "is": "a minimum", "bonded_neighbours_Å": {"As2": "Ga5 2.42, Ga4 2.42, Ga14 2.47", "Ga5": "As17 2.41, As2 2.42, As3 2.42"}, "bader_charges_e": {"As2": -0.63, "Ga5": 0.68}, "gap_eV": {"r²SCAN+rVV10": 1.73, "HSE06-D3(BJ)": 2.11}, "band_edges_from_the_vacuum_eV": {"r²SCAN+rVV10": {"highest_filled": -5.48, "lowest_empty": -3.75}, "HSE06-D3(BJ)": {"highest_filled": -5.66, "lowest_empty": -3.54}}, "dipole_e_Å": -0.12}, {"state": "the arriving gas", "is": "a molecule of MgC₁₀H₁₀", "lengths_Å": {"Mg73–C74": 2.32, "Mg73–C75": 2.32, "Mg73–C76": 2.32, "Mg73–C77": 2.32, "Mg73–C78": 2.32}, "bonded_neighbours_Å": {"Mg73": "10 C at 2.32 to 2.32", "C74": "H79 1.08, C78 1.42, C75 1.42, Mg73 2.32", "C75": "H80 1.08, C76 1.42, C74 1.42, Mg73 2.32", "C76": "H81 1.08, C75 1.42, C77 1.42, Mg73 2.32", "C77": "H82 1.08, C78 1.42, C76 1.42, Mg73 2.32", "C78": "H83 1.08, C74 1.42, C77 1.42, Mg73 2.32"}, "bader_charges_e": {"Mg73": 1.71, "C74": -0.2, "C75": -0.2, "C76": -0.2, "C77": -0.2, "C78": -0.2}, "homo_lumo_gap_eV": {"r²SCAN+rVV10": 5.24, "HSE06-D3(BJ)": 5.37}}, {"state": "the path's start", "is": "a minimum", "energy_eV": -0.81, "lengths_Å": {"Mg73–As2": 5.78, "C74–Ga5": 2.44, "Mg73–C74": 2.34, "Mg73–C75": 2.35, "Mg73–C76": 2.38, "Mg73–C77": 2.37, "Mg73–C78": 2.32}, "bonded_neighbours_Å": {"As2": "Ga4 2.41, Ga14 2.45, Ga5 2.45", "Ga5": "C74 2.44, As3 2.44, As2 2.45, As17 2.45", "Mg73": "10 C at 2.30 to 2.38", "C74": "H79 1.08, C78 1.44, C75 1.44, Mg73 2.34, Ga5 2.44", "C75": "H80 1.08, C76 1.40, C74 1.44, Mg73 2.35", "C76": "H81 1.08, C75 1.40, C77 1.43, Mg73 2.38", "C77": "H82 1.08, C78 1.40, C76 1.43, Mg73 2.37", "C78": "H83 1.08, C77 1.40, C74 1.44, Mg73 2.32"}, "bader_charges_e": {"As2": -0.65, "Ga5": 0.78, "Mg73": 1.71, "C74": -0.33, "C75": -0.19, "C76": -0.17, "C77": -0.17, "C78": -0.2, "sum over the atoms from the gas": 0.08}, "gap_eV": {"r²SCAN+rVV10": 1.74, "HSE06-D3(BJ)": 2.13}, "dipole_e_Å": 0.44}, {"state": "saddle 1", "is": "a saddle", "energy_eV": -0.19, "lengths_Å": {"Mg73–As2": 3.56, "C74–Ga5": 2.27, "Mg73–C74": 2.34, "Mg73–C75": 2.18, "Mg73–C76": 3.06, "Mg73–C77": 3.55, "Mg73–C78": 3.18}, "angles_deg": {"C74–Mg73–As2": 65, "C75–Mg73–As2": 66, "C76–Mg73–As2": 90, "C77–Mg73–As2": 99, "C78–Mg73–As2": 90, "Mg73–C74–Ga5": 123}, "imaginary_wavenumber_per_cm": 47, "bonded_neighbours_Å": {"As2": "Ga4 2.40, Ga14 2.43, Ga5 2.48", "Ga5": "C74 2.27, As3 2.44, As17 2.46, As2 2.48", "Mg73": "C75 2.18, C86 2.28, C85 2.28, C87 2.29, C84 2.30, C88 2.30, C74 2.34", "C74": "H79 1.10, C78 1.42, C75 1.49, Ga5 2.27, Mg73 2.34", "C75": "H80 1.08, C76 1.40, C74 1.49, Mg73 2.18", "C76": "H81 1.08, C75 1.40, C77 1.41", "C77": "H82 1.08, C78 1.38, C76 1.41", "C78": "H83 1.08, C77 1.38, C74 1.42"}, "bader_charges_e": {"As2": -0.79, "Ga5": 0.81, "Mg73": 1.69, "C74": -0.4, "C75": -0.37, "C76": -0.04, "C77": -0.04, "C78": -0.04, "sum over the atoms from the gas": 0.13}, "gap_eV": {"r²SCAN+rVV10": 1.77, "HSE06-D3(BJ)": 2.16}, "dipole_e_Å": 0.51}, {"state": "intermediate 1", "is": "a minimum", "energy_eV": -0.32, "lengths_Å": {"Mg73–As2": 2.74, "C74–Ga5": 2.14, "Mg73–C74": 2.53, "Mg73–C75": 2.25, "Mg73–C76": 3.4, "Mg73–C77": 4.08, "Mg73–C78": 3.66}}, {"state": "intermediate 2", "is": "a minimum", "energy_eV": -0.28, "lengths_Å": {"Mg73–As2": 2.63, "C74–Ga5": 2.12, "Mg73–C74": 3.1, "Mg73–C75": 2.36, "Mg73–C76": 3.51, "Mg73–C77": 4.49, "Mg73–C78": 4.3}, "other_bonds_since_the_reactants": "Mg73–H80 formed"}, {"state": "saddle 2", "is": "a saddle", "energy_eV": -0.24, "lengths_Å": {"Mg73–As2": 2.56, "C74–Ga5": 2.09, "Mg73–C74": 3.42, "Mg73–C75": 2.78, "Mg73–C76": 3.98, "Mg73–C77": 4.99, "Mg73–C78": 4.73}, "angles_deg": {"C74–Mg73–As2": 64, "C75–Mg73–As2": 82, "C76–Mg73–As2": 93, "C77–Mg73–As2": 85, "C78–Mg73–As2": 73, "Mg73–C74–Ga5": 89}, "imaginary_wavenumber_per_cm": 49, "bonded_neighbours_Å": {"As2": "Ga4 2.41, Ga14 2.42, Ga5 2.50, Mg73 2.56", "Ga5": "C74 2.09, As3 2.45, As17 2.46, As2 2.50", "Mg73": "H80 2.17, C87 2.28, C88 2.30, C86 2.30, C85 2.33, C84 2.33, As2 2.56", "C74": "H79 1.09, C78 1.45, C75 1.48, Ga5 2.09", "C75": "H80 1.09, C76 1.37, C74 1.48", "C76": "H81 1.08, C75 1.37, C77 1.43", "C77": "H82 1.08, C78 1.37, C76 1.43", "C78": "H83 1.08, C77 1.37, C74 1.45"}, "bader_charges_e": {"As2": -1.11, "Ga5": 0.89, "Mg73": 1.66, "C74": -0.3, "C75": -0.15, "C76": -0.03, "C77": -0.04, "C78": -0.05, "sum over the atoms from the gas": 0.27}, "gap_eV": {"r²SCAN+rVV10": 1.76, "HSE06-D3(BJ)": 2.16}, "dipole_e_Å": 0.1, "other_bonds_since_the_reactants": "Mg73–H80 formed"}, {"state": "the path's end", "is": "a minimum", "energy_eV": -0.69, "lengths_Å": {"Mg73–As2": 2.67, "C74–Ga5": 2.07, "Mg73–C74": 5.49, "Mg73–C75": 4.67, "Mg73–C76": 5.59, "Mg73–C77": 6.78, "Mg73–C78": 6.76}, "bonded_neighbours_Å": {"As2": "Ga4 2.39, Ga14 2.45, Ga5 2.57, Mg73 2.67", "Ga5": "C74 2.07, As3 2.46, As17 2.52, As2 2.57", "Mg73": "C88 2.32, C87 2.33, C86 2.34, C84 2.34, C85 2.35, As2 2.67, As1 2.76", "C74": "H79 1.09, C78 1.46, C75 1.47, Ga5 2.07", "C75": "H80 1.08, C76 1.37, C74 1.47", "C76": "H81 1.08, C75 1.37, C77 1.43", "C77": "H82 1.08, C78 1.37, C76 1.43", "C78": "H83 1.08, C77 1.37, C74 1.46"}, "bader_charges_e": {"As2": -0.99, "Ga5": 0.92, "Mg73": 1.65, "C74": -0.31, "C75": -0.08, "C76": -0.04, "C77": -0.05, "C78": -0.08, "sum over the atoms from the gas": 0.39}, "gap_eV": {"r²SCAN+rVV10": 1.78, "HSE06-D3(BJ)": 2.2}, "dipole_e_Å": -0.1, "other_bonds_since_the_reactants": "As1–Mg73 formed"}]}, "structures": {"about": "Positions in Å of the reacting groups and the atoms that hold them, with the vacuum along +z. The slab is periodic in its plane, so two bonded atoms may be printed a cell apart. The minima and saddles are r²SCAN+rVV10's.", "the path's start": "As1 0.01 1.13 15.48; As2 3.99 1.13 15.48; As3 8.00 1.09 15.49; Ga4 2.01 2.32 14.82; Ga5 6.02 2.46 15.09; Ga14 3.99 -0.03 13.33; As17 6.00 4.13 13.29; Mg73 6.28 5.07 19.05; C74 6.10 4.02 16.96; C75 5.26 3.30 17.87; C76 6.07 2.70 18.84; C77 7.43 3.06 18.57; C78 7.45 3.88 17.43; H79 5.76 4.78 16.26; H80 4.18 3.23 17.81; H81 5.74 2.05 19.64; H82 8.29 2.72 19.12; H83 8.32 4.33 16.98; C84 5.12 6.12 20.74; C85 6.49 6.08 21.11; C86 7.22 6.84 20.16; C87 6.31 7.36 19.21; C88 5.01 6.92 19.56; H89 4.30 5.65 21.26; H90 6.90 5.57 21.97; H91 8.29 7.02 20.18; H92 6.56 7.99 18.37; H93 4.09 7.15 19.04", "saddle 1": "As1 -0.01 1.13 15.47; As2 3.96 1.11 15.41; As3 8.01 1.12 15.52; Ga4 1.98 2.32 14.80; Ga5 6.02 2.47 15.13; Ga14 3.97 -0.07 13.28; As17 6.00 4.13 13.32; Mg73 3.67 3.05 18.38; C74 5.55 3.53 17.08; C75 5.69 2.36 17.98; C76 6.65 2.71 18.93; C77 7.06 4.04 18.73; C78 6.37 4.55 17.64; H79 4.67 3.82 16.49; H80 5.43 1.33 17.74; H81 7.07 2.03 19.66; H82 7.78 4.58 19.32; H83 6.40 5.57 17.28; C84 1.43 2.65 18.75; C85 2.08 2.83 20.00; C86 2.59 4.16 20.05; C87 2.25 4.80 18.83; C88 1.54 3.87 18.03; H89 0.93 1.76 18.41; H90 2.15 2.10 20.79; H91 3.12 4.61 20.87; H92 2.49 5.82 18.55; H93 1.10 4.08 17.06", "saddle 2": "As1 -0.01 1.15 15.48; As2 4.00 1.27 15.19; As3 8.01 1.13 15.50; Ga4 1.91 2.38 14.76; Ga5 6.09 2.64 15.29; Ga14 3.98 -0.15 13.22; As17 6.01 4.14 13.34; Mg73 3.65 0.49 17.60; C74 5.55 3.31 17.20; C75 5.88 2.11 18.00; C76 6.88 2.44 18.88; C77 7.16 3.84 18.76; C78 6.37 4.36 17.78; H79 4.52 3.57 16.97; H80 5.74 1.07 17.71; H81 7.42 1.75 19.51; H82 7.90 4.38 19.34; H83 6.29 5.40 17.49; C84 2.03 -1.07 18.18; C85 3.29 -1.63 18.48; C86 3.91 -0.81 19.47; C87 3.03 0.25 19.78; C88 1.86 0.10 18.98; H89 1.30 -1.45 17.48; H90 3.70 -2.54 18.06; H91 4.88 -0.99 19.92; H92 3.20 1.03 20.50; H93 0.99 0.73 18.99", "the path's end": "As1 0.07 1.24 15.37; As2 3.94 1.24 15.35; As3 8.00 0.97 15.53; Ga4 2.01 2.48 14.68; Ga5 6.13 2.58 15.44; Ga14 3.97 -0.04 13.26; As17 6.01 4.05 13.40; Mg73 2.07 -0.04 16.77; C74 6.11 3.65 17.21; C75 5.72 2.55 18.10; C76 6.84 2.10 18.76; C77 7.95 2.92 18.39; C78 7.53 3.87 17.49; H79 5.44 4.49 17.01; H80 4.72 2.16 18.18; H81 6.88 1.26 19.44; H82 8.96 2.81 18.75; H83 8.12 4.66 17.05; C84 0.87 -1.46 18.20; C85 2.10 -2.11 17.89; C86 3.16 -1.32 18.41; C87 2.59 -0.19 19.03; C88 1.17 -0.28 18.90; H89 -0.12 -1.83 17.95; H90 2.20 -3.11 17.48; H91 4.21 -1.56 18.35; H92 3.13 0.59 19.54; H93 0.46 0.43 19.28"}, "notes_on_the_results": {"doubts": ["Mg73–C74 parted between intermediate 1 and intermediate 2, where no saddle was located, so the saddles given are those of other parts of the step."]}, "run_times": ["relaxations with the learned potential PET-MAD and D3(BJ) (72 atoms): 32 s on 8 vCPUs (AMD EPYC).", "search for the step's paths with the learned potential PET-MAD and D3(BJ) (93 atoms): 2,574 s on 16 vCPUs (Intel Xeon).", "r²SCAN+rVV10 relaxation in our DFT code, with the learned potential PET-MAD choosing the steps, 4 runs (72 to 93 atoms): 72 to 409 s each on 16 vCPUs (AMD EPYC).", "r²SCAN+rVV10 single point in our DFT code, with a search for lower electronic states, 10 runs (72 to 93 atoms): 143 to 405 s each on 16 vCPUs (AMD EPYC).", "r²SCAN+rVV10 relaxation of a molecule in our DFT code, with the learned potential PET-MAD choosing the steps (21 atoms): 46 s on 8 vCPUs (AMD EPYC).", "r²SCAN+rVV10 single point of a molecule in our DFT code, with a search for lower electronic states (21 atoms): 45 s on 8 vCPUs (AMD EPYC).", "r²SCAN+rVV10 search for saddles and their ends in our DFT code, with the learned potential PET-MAD choosing the steps, 3 runs (93 atoms): 793 to 4,367 s each on 16 vCPUs (AMD EPYC).", "rev-vdW-DF2 single point of a molecule in our DFT code, with a search for lower electronic states (21 atoms): 21 s on 8 vCPUs (AMD EPYC).", "RPBE single point of a molecule in our DFT code, with a search for lower electronic states (21 atoms): 12 s on 8 vCPUs (AMD EPYC).", "HSE06-D3(BJ) single point of a molecule in our DFT code, with a search for lower electronic states (21 atoms): 11 s on one H200.", "ωB97M-V single point of a molecule in our DFT code, with a search for lower electronic states (21 atoms): 17 s on one H200.", "rev-vdW-DF2 single point in our DFT code, with a search for lower electronic states (72 atoms): 117 s on 16 vCPUs (AMD EPYC).", "RPBE single point in our DFT code, with a search for lower electronic states (72 atoms): 109 s on 16 vCPUs (AMD EPYC).", "HSE06-D3(BJ) single point in our DFT code, with a search for lower electronic states (72 atoms): 21 s on one H200.", "ωB97M-V single point in our DFT code, with a search for lower electronic states (72 atoms): 57 s on one H200.", "rev-vdW-DF2 single points on 4 structures in our DFT code, with a search for lower electronic states (93 atoms): 494 s on 16 vCPUs (AMD EPYC).", "RPBE single points on 4 structures in our DFT code, with a search for lower electronic states (93 atoms): 482 s on 16 vCPUs (AMD EPYC).", "HSE06-D3(BJ) single points on 4 structures in our DFT code, with a search for lower electronic states (93 atoms): 113 s on one H200.", "ωB97M-V single points on 4 structures in our DFT code, with a search for lower electronic states (93 atoms): 257 s on one H200.", "r²SCAN+rVV10 force constants by finite differences in our DFT code, 5 runs (72 to 93 atoms): 669 to 2,420 s each on 16 vCPUs (AMD EPYC).", "r²SCAN+rVV10 force constants by finite differences in our DFT code (21 atoms): 207 s on 8 vCPUs (AMD EPYC)."]}